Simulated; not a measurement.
{"formula": "BaPd2", "space_group": "Fd-3m", "property": "shifts of the vibrations at Γ with pressure", "method": {"name": "harmonic modes at Γ, from force constants by perturbation theory in r²SCAN, in cells with 2% less and more volume, with the shape and atoms relaxed", "program": "The DFT code, with our own scripts for the modes and their slopes", "known_error": "In our only test on a metal, Sb, the slope was nearly twice the measured one, while in 14 insulators without moments, half of 62 measured slopes, all under 10 cm⁻¹ per GPa, were met within 0.4."}, "notes": ["A Grüneisen parameter is −d ln ν/d ln V, and a slope is that times the frequency over the bulk modulus, both at zero pressure and 0 K.", "In our tests, two codes' Grüneisen parameters differed by up to 0.15 for lines above 170 cm⁻¹, and mostly by up to 0.4 for those from 90 to 150, and none under 90 was compared. For a line near 90 cm⁻¹ that pressure softens fast, they were −5.9 and −4.4.", "In our tests on 20 non-magnetic metals in r²SCAN, 1.5 times the k-points along each axis changed the highest line's Grüneisen parameter by 3% or less in 18, and by 10 and 14% in the other two.", "The k-points can move a metal's low modes far: in our tests a denser mesh raised one by half in one metal, and made a large imaginary one real in another."], "caution": "Some of these results are doubtful; see the notes after them.", "structure": {"origin_choice": 2, "cell": {"a": 8.013}, "sites": [["Ba", "8a", 0.125, 0.125, 0.125], ["Pd", "16d", 0.5, 0.5, 0.5]], "relaxed_in": "r²SCAN", "starting_structure": "a calculated one from the Materials Project"}, "values": {"highest_mode_slope_cm-1_per_GPa": 6.8, "highest_mode_gruneisen_parameter": 2.99, "least_gruneisen_parameter_of_modes_from_50_cm-1": 0.3, "modes": [{"frequency_cm-1": 82, "symmetry": "T2u", "allowed_in": "neither Raman nor infrared", "gruneisen_parameter": 0.3, "slope_cm-1_per_GPa": 0.3, "kinetic_energy_and_motion": "Pd 100%"}, {"frequency_cm-1": 82, "symmetry": "T1u", "allowed_in": "infrared", "gruneisen_parameter": 2.3, "slope_cm-1_per_GPa": 2.4, "kinetic_energy_and_motion": "Ba 57%, Pd 43%"}, {"frequency_cm-1": 108, "symmetry": "T2g", "allowed_in": "Raman", "gruneisen_parameter": 1.6, "slope_cm-1_per_GPa": 2.1, "kinetic_energy_and_motion": "Ba 100%"}, {"frequency_cm-1": 119, "symmetry": "Eu", "allowed_in": "neither Raman nor infrared", "gruneisen_parameter": 2.3, "slope_cm-1_per_GPa": 3.4, "kinetic_energy_and_motion": "Pd 100%"}, {"frequency_cm-1": 141, "symmetry": "T1u", "allowed_in": "infrared", "gruneisen_parameter": 2.8, "slope_cm-1_per_GPa": 4.8, "kinetic_energy_and_motion": "Pd 96%"}, {"frequency_cm-1": 184, "symmetry": "A2u", "allowed_in": "neither Raman nor infrared", "gruneisen_parameter": 2.99, "slope_cm-1_per_GPa": 6.8, "kinetic_energy_and_motion": "Pd 100%"}], "bulk_modulus_GPa": 81}, "ground_state": {"method": "r²SCAN", "program": "dft", "energy_above_hull_meV_per_atom": 0, "magnetic_order": "none"}, "notes_on_the_results": {"notes": ["If it's really a metal, free electrons largely hide the infrared lines.", "A separate calculation of its harmonic spectrum, by frozen waves, found no imaginary mode at its own wavevectors."]}, "run_times": {"this_property": ["r²SCAN relaxation in a fixed cell, 3 runs (6 atoms, 9×9×9 k-mesh, 1 step): 8 to 9 s each on 4 vCPUs (AMD EPYC), summing to 26 s.", "r²SCAN DFPT Γ-point phonons with their ground state, 3 runs (6 atoms, 9×9×9 k-mesh): 2.3 to 3.2 min each on 16 vCPUs (AMD EPYC), summing to 8.2 min.", "Together these used 2.2 vCPU-hours."]}}